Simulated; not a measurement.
{"formula": "Bi3P", "space_group": "R3m", "property": "optical response and colour of a metal", "method": {"name": "r²SCAN+rVV10", "program": "dft", "known_error": "In our tests on 21 metals, its reflectance near 633 nm missed the measured one by 4 percentage points in the median, but by 19 to 28 in copper, TiN and AuAl₂, and in an earlier test by 38 in VN."}, "notes": ["The spectrum is that of independent particles, without local fields or spin–orbit coupling. The free electrons' damping isn't calculated, but taken as 0.1 eV. The transitions between bands are smeared by 0.1 eV, and their lifetimes, which would smooth peaks and dips, are left out.", "A reflectance is a flat surface's at normal incidence, and the colour is that of its mirror reflection in daylight. They and ε are means over polarisations. The film is free-standing and has that mean ε, and the sunlight is AM1.5G. The sphere is far smaller than the wavelength, and a value for a range is a mean over photon energy.", "Local fields would change ε most for light polarised perpendicular to its layers.", "The lowest plasmon is taken as the first energy at which ε₁ rises through zero with an ε₂ under 2, or under 5 if that zero is sharp. The strongest peak of energy loss can lie far higher. Over 8 eV ε₁ often grazes zero, so the plasmon can be many eV wide, and another zero could have counted. Its energy hasn't been tested against measurement."], "values": {"unscreened_plasma_energy_of_free_electrons_eV": 1.92, "least_unscreened_plasma_energy_over_polarisations_eV": 1.76, "polarisation_of_plasmon_and_onset": "across c", "lowest_plasmon_eV": 15.08, "interband_onset_eV": null, "reflectance_percent": {"450 nm": 75, "550 nm": 73, "633 nm": 68, "650 nm": 67}, "permittivity_at_633_nm": {"ε1": -1.0, "ε2": 44}, "interband_ε2": {"0.5 eV": 89, "0.75 eV": 63, "1 eV": 56, "1.25 eV": 57, "1.5 eV": 54, "2 eV": 45, "3 eV": 13, "5 eV": 4.0}, "plasmonic_quality_−ε1/ε2_at_633_nm": 0.02, "colour_CIELAB": {"L*": 88, "a*": -2, "b*": -2, "C*": 4}, "sunlight_absorbed_by_an_opaque_piece_percent": 31, "daylight_through_a_10_nm_film_percent": 8, "width_of_hyperbolic_range_eV": 0.0, "absorption_of_a_small_sphere_in_water_um2_per_um3": {"400 to 700 nm": 7.6, "700 to 1350 nm": 2.3}, "mean_interband_ε2_from_800_to_2500_nm": 62}, "structure": {"cell": {"a": 4.281, "c": 22.954}, "sites": [["Bi", "3a", 0, 0, 0], ["Bi", "3a", 0, 0, 0.2225], ["Bi", "3a", 0, 0, 0.4802], ["P", "3a", 0, 0, 0.7225]], "relaxed_in": "r²SCAN+rVV10", "starting_structure": "a guess, made by putting other elements into another crystal's structure, and relaxing or resizing it with learned potentials"}, "ground_state": {"method": "r²SCAN+rVV10", "program": "dft", "energy_above_hull_meV_per_atom": 99, "magnetic_order": "none"}, "notes_on_the_results": {"notes": ["The free electrons' plasma energy is 1.92 eV (2.0 across c and 1.8 along c). The plasmon is given for light polarised across c, where the crystal conducts best. That polarisation's ε₁ first rises through zero at 0.14 eV, but with an ε₂ of 110 that is too damped to count as a plasmon. The lowest zero that is sharp, or has little loss, is the plasmon at 15.08 eV.", "Up to 8 eV, the mean ε₂ of the transitions between bands has local peaks of 89 at 0.5 eV and 3.8 at 6.2 eV. For light polarised across c, the ε₂ of the transitions between bands is already over 1 at 0.3 eV, the lowest energy that is looked at, so no onset is given. A clear window, in which it stays under 1 just above the plasmon, is looked for only where the plasmon lies under 5 eV.", "At 633 nm, by axis, ε is −12 + 43i across c and 22 + 47i along c. Depending on the polarisation, it reflects 70% across c and 63% along c, a contrast of 7 points.", "The absorption of a small sphere of it in water has no strong, clear peak between 0.5 and 5 eV, but rises to 127 μm² per μm³ by 5 eV. The sphere's plasmon needs ε₁ near −3.5 and a small ε₂.", "From 1.38 eV to 2.20 eV, ε₁ is negative for one polarisation and positive for another, and that is the widest of several such stretches. But to count as hyperbolic it has to be larger in size than ε₂ in both, and no such range is 0.05 eV wide. Within that stretch it comes nearest at 2.02 eV, where ε is −15 + 42i across c and 18 + 52i along c."]}, "run_times": {"this_property": ["r²SCAN+rVV10 single point with independent-particle optics (4 atoms, 500 k-points, 60 bands, k·p interpolation between the k-points): 56 s on 4 vCPUs (Intel Xeon)."]}}